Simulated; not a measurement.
{"reaction": "PH2(tBu) → P(tBu) + H2", "what": "Reductive elimination of H–H from (tert-butyl)phosphine, in the gas", "ligands": {"tBu": "tert-butyl"}, "about": "Each species is calculated as one uncharged molecule in vacuum, in its lowest form found, whatever its form in a real solid, liquid or vapour. Molecules are chosen to fill series, and some have never been made.", "method": {"program": "Our DFT code, in Gaussian basis sets, with all electrons and scalar relativity (X2C).", "structures": "Shapes, conformers and spins were searched with the learned potential OrbMol-v2. The lowest few of each spin were then relaxed in PBE0-D3(BJ), which also gave the harmonic vibrations. That used x2c-TZVPPall on C and H, and the energies' basis on other atoms.", "energies": "Single points on those structures, each with a search for lower electronic states, in x2c-TZVPPall (quadruple zeta from K on) with added diffuse functions, and with no counterpoise correction. Open shells are unrestricted, and so is a singlet where that lowers it. Each species has the spin that is lowest in ωB97M-V, which is the main method. ωB97M(2) is a double hybrid.", "CCSD(T)": "On restricted Hartree–Fock orbitals, in x2c-TZVPPall, plus MP2's change on going to x2c-QZVPPall with added diffuse functions. Hf to Hg instead have cc-pwCVTZ-PP and cc-pwCVQZ-PP, with core potentials. The valence is correlated, with any shells just under it, and the rest is frozen. It isn't extrapolated to a complete basis.", "ωB97M-V in PySCF": "A repeat in a second code, PySCF, on the same structures, in def2-TZVPPD, which has core potentials beyond Kr and otherwise no relativity.", "thermal_terms": "An ideal gas at 1 bar, of rigid rotors with PBE0-D3(BJ)'s unscaled harmonic vibrations. The entropy of modes under about 100 cm⁻¹ is damped by Grimme's formula. Only one conformer counts, so entropies and free energies of floppy molecules are rough. All the methods share these terms, and the spin–orbit shift.", "charges_and_bond_orders": "Intrinsic charges and spin populations come from our DFT code's own form of intrinsic atomic orbitals, and bond orders are Wiberg–Mayer indices in similar orbitals.", "spin_orbit_coupling": "Only degenerate radicals' first-order lowering is counted, from their PBE0 orbitals, or for a free atom from our DFT code's built-in PBE atom."}, "check_against_measurements": "This reaction counts as unchecked, as the check had too few cases like it. On 16 measured enthalpies of reductive elimination (of H2, CH4, SiH4 or a halogen, mostly from groups 13 and 14), ωB97M-V is off by a mean of 11 kJ/mol (3.7%), and passes the marks that were set beforehand.", "check_of_the_search": "Of 139 random reactions that were searched again, with 2.5 times the effort and other random starts, 0 of 263 species and 2 of 32 saddles came out over 4 kJ/mol lower. The largest fall in a barrier was 41 kJ/mol (13%). The reaction enthalpies moved by a mean of 0.1 kJ/mol (0.04%). That leaves out 1 whose repeat hadn't ended.", "products_less_reactants": {"enthalpy_at_298_K_kJ_per_mol": {"ωB97M-V": 236.5, "PBE0-D3(BJ)": 224.1, "r²SCAN-D4": 215.1, "ωB97M(2)": 229.5, "CCSD(T)": 220.6, "ωB97M-V in PySCF": 237.3}, "agreement": "The 6 values agree on its sign. They span 22 kJ/mol, or 9% of ωB97M-V's.", "its_parts_kJ_per_mol": {"ωB97M-V electronic energy": 250.7, "spin–orbit shift": 0.0, "PBE0-D3(BJ) zero-point energy": -21.2, "heating to 298 K": 7.0}, "PBE0-D3(BJ)_entropy_at_298_K_J_per_mol_K": 121, "ωB97M-V_Gibbs_energy_at_1_bar_kJ_per_mol": {"298 K": 201, "500 K": 175, "700 K": 150}, "D3(BJ)_dispersion's_part_of_PBE0's_value_kJ_per_mol": 4.0}, "barrier": {"path": "One step, in the reactant's spin, in which a hydrogen moves from the centre to the ligand, which leaves. No other mechanism was searched, and one may be faster. No saddle in the product's spin was searched, nor the crossing to it, so the real rate may be higher or lower by powers of ten.", "no_result": "The learned potential OrbMol-v2 found a saddle point, but neither PBE0-D3(BJ) nor ωB97M-V gave one from it that joins these reactants and products. That doesn't show that there is none."}, "species": [{"species": "PH2(tBu)", "name": "(tert-butyl)phosphine", "formula": "C4H11P", "spin": "singlet", "starts_relaxed": {"by the learned potential": 24, "by DFT, until clearly higher": 1}, "in_PBE0-D3(BJ)": {"bonds_to_the_centre": [{"ligand": "H", "count": 2, "distances_Å": {"P–H": 1.422}, "bond_order": 0.98, "relaxed_force_constant_N_per_m": 327, "ligand's_intrinsic_charge_e": -0.02}, {"ligand": "tBu", "count": 1, "distances_Å": {"P–C": 1.873}, "bond_order": 0.95, "relaxed_force_constant_N_per_m": 247, "ligand's_intrinsic_charge_e": -0.12}], "angles_degrees": {"C–P–H": [97], "H–P–H": [93]}, "centre's_charge_e": {"intrinsic": 0.15, "Bader": 1.43}, "dipole_moment_D": 1.31, "highest_filled_level_eV": -7.04, "orbital_gap_eV": 6.76, "zero_point_energy_kJ_per_mol": 365.6, "entropy_at_298_K_J_per_mol_K": 341, "strongest_harmonic_infrared_bands_[cm⁻¹,km/mol]": [[2382, 55], [2392, 66], [3029, 58], [3105, 68], [3122, 57]], "atoms_Å": "P 0.000 0.000 0.000; H -0.574 -0.154 1.292; H 1.182 0.602 0.512; C -0.849 2.626 0.632; C -0.889 1.579 -0.472; C -0.212 2.119 -1.729; C -2.335 1.204 -0.786; H -1.380 3.530 0.316; H -1.325 2.260 1.544; H 0.177 2.906 0.877; H -0.732 3.017 -2.077; H -0.227 1.387 -2.539; H 0.829 2.390 -1.537; H -2.393 0.454 -1.577; H -2.845 0.808 0.095; H -2.886 2.089 -1.119"}}, {"species": "P(tBu)", "name": "(tert-butyl)phosphorus", "formula": "C4H9P", "spin": "triplet", "⟨S²⟩_in_ωB97M-V": 2.004, "spins_tried": ["singlet", "triplet"], "starts_relaxed": {"by the learned potential": 34, "by DFT, until clearly higher": 2}, "in_PBE0-D3(BJ)": {"bonds_to_the_centre": [{"ligand": "tBu", "count": 1, "distances_Å": {"P–C": 1.862}, "bond_order": 0.97, "relaxed_force_constant_N_per_m": 246, "ligand's_intrinsic_charge_e": -0.11}], "centre's_charge_e": {"intrinsic": 0.12, "Bader": 0.42}, "centre's_intrinsic_spin_population": 1.97, "dipole_moment_D": 1.55, "highest_filled_level_eV": -6.52, "orbital_gap_eV": 4.25, "zero_point_energy_kJ_per_mol": 318.1, "entropy_at_298_K_J_per_mol_K": 331, "strongest_harmonic_infrared_bands_[cm⁻¹,km/mol]": [[1388, 21], [1492, 21], [3028, 89], [3102, 55], [3124, 55]], "atoms_Å": "P 0.000 0.000 0.000; C -1.356 2.394 0.288; C -1.146 1.064 1.011; C -2.482 0.340 1.172; C -0.516 1.308 2.382; H -1.803 2.248 -0.697; H -2.029 3.030 0.872; H -0.415 2.931 0.157; H -2.361 -0.616 1.684; H -3.167 0.955 1.766; H -2.954 0.150 0.206; H -0.352 0.373 2.920; H 0.443 1.823 2.296; H -1.180 1.934 2.988"}}, {"species": "H2", "name": "hydrogen", "formula": "H2", "smiles": "[H][H]", "spin": "singlet"}], "run_times": ["search over shapes, conformers and spins, with the learned potential OrbMol-v2, 3 runs (2 to 16 atoms): 10 to 31 s each on 4 vCPUs (AMD EPYC).", "PBE0-D3(BJ) relaxations and vibrations, in our DFT code, 3 runs (2 to 16 atoms): 3 to 132 s each on 4 vCPUs (AMD EPYC).", "single points in four functionals, with PBE0's charges and bond orders, in our DFT code, 3 runs (2 to 16 atoms): 10 to 114 s each on 4 vCPUs (AMD EPYC).", "CCSD(T) in a triple-zeta basis, and MP2 in a quadruple-zeta one, in our DFT code, 2 runs (14 to 16 atoms): 50 to 174 s each on 16 vCPUs (AMD EPYC).", "CCSD(T) in a triple-zeta basis, and MP2 in a quadruple-zeta one, in our DFT code (2 atoms): 3 s on 4 vCPUs (AMD EPYC).", "search for the saddle point, with the learned potential OrbMol-v2 (16 atoms): 129 s on 4 vCPUs (AMD EPYC).", "PBE0-D3(BJ) saddle search and vibrations, in our DFT code (16 atoms): 353 s on 4 vCPUs (AMD EPYC).", "ωB97M-V saddle search, relaxations and vibrations, in our DFT code (16 atoms): 161 s on 8 vCPUs (AMD EPYC)."]}